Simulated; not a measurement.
{"formula": "Li2Ni12P7", "space_group": "P-6", "property": "Bader charges", "method": {"name": "r²SCAN, with Bader's analysis of the density", "program": "our DFT code", "known_error": "In our tests on over 100 crystals, our DFT code's and VASP's mean charges of an element differed by 0.01 e in the median, and by about 0.3 e at most, in perchlorates, where our DFT code's match a calculation with all the electrons."}, "notes": ["Sites are numbered by element in the order of the structure's list, and are given only where an element's atoms differ by 0.05 e or more.", "A Bader charge is not an oxidation state: in a salt it's usually smaller, and in an alloy it also counts how the atoms share the space.", "Our own script averages the atoms' charges, and gives any maximum of the density on a bond between two like atoms of a non-metal or metalloid to those atoms.", "Electrons between the atoms, as in an electride, count as an atom's unless the density has a maximum there."], "values": {"mean_charges_e": {"Li": 0.89, "Ni": 0.15, "P": -0.52}, "charges_of_unlike_sites_e": {"Ni1": 0.1, "Ni2": 0.11, "Ni3": 0.09, "Ni4": 0.32, "P1": -0.38, "P2": -0.53, "P3": -0.55}, "mean_basin_volumes_Å3": {"Li": 3.4, "Ni": 10.7, "P": 15.4}}, "structure": {"cell": {"a": 8.932, "c": 3.517}, "sites": [["Li", "1a", 0, 0, 0], ["Li", "1d", "1/3", "2/3", 0.5], ["Ni", "3j", 0.1011, 0.3937, 0], ["Ni", "3j", 0.3895, 0.2151, 0], ["Ni", "3k", 0.0503, 0.7677, 0.5], ["Ni", "3k", 0.5401, 0.1138, 0.5], ["P", "1e", "2/3", "1/3", 0], ["P", "3j", 0.0847, 0.6281, 0], ["P", "3k", 0.2537, 0.0403, 0.5]], "relaxed_in": "r²SCAN", "starting_structure": "a measured one from the Crystallography Open Database"}, "ground_state": {"method": "r²SCAN", "program": "our DFT code", "energy_above_hull_meV_per_atom": 0, "magnetic_order": "none"}, "run_times": {"this_property": ["Our DFT code, r²SCAN single point with Bader charges (21 atoms, 504 k-points): 41 s on 16 vCPUs (AMD EPYC)."]}}